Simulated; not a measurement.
{"formula": "Cs2MoBr5Cl", "space_group": "Fmm2", "property": "magnetic ground state among collinear orders", "method": {"name": "r²SCAN+U+rVV10 (U = 2.7 eV on Mo)", "program": "dft", "known_error": "On oxides and halides with a U in our tests, it told rightly whether a magnet has a net moment or is an antiferromagnet in 158 of 184, missed measured ordered moments by 0.3 μB on average, and gave an order to 10 of 11 that really have none. Its competing phases and elements may have used any of our builds. Put on one zero, their energies agreed within 0.13 meV per atom in nine of ten, but about one magnetic run in fifty ended in another state."}, "notes": ["The moments are spins alone, and a site's is that within a sphere whose radius is about 0.4 of its atom's shortest bond. That holds only a third to three quarters of a 4d or 5d ion's spin.", "With a U, an order of the d orbitals can distort a crystal far more than it really does."], "caution": "Some of these results are doubtful; see the notes after them.", "structure": {"cell": {"a": 10.438, "b": 10.919, "c": 10.472}, "sites": [["Cs", "8b", 0.25, 0.25, 0], ["Mo", "4a", 0, 0, 0.2486], ["Br", "4a", 0, 0, 0.4918], ["Br", "8c", 0, 0.2378, 0.2494], ["Br", "8d", 0.2439, 0, 0.2508], ["Cl", "4a", 0, 0, 0.021]], "relaxed_in": "r²SCAN+U+rVV10 (U = 2.7 eV on Mo)", "starting_structure": "a calculated one from the Alexandria database"}, "values": {"magnetic_order": "antiferromagnetic", "kind_of_order_is_decided_in_this_method": true, "net_moment_μB_per_formula_unit": 0.0, "site_moments_μB": {"Mo": [1.47, -1.47]}, "list_of_orders": [{"order": "the ground state's order (spins opposed in half of the Mo–Mo pairs at 7.48 Å)", "energy_meV_per_magnetic_atom": -0.3}, {"order": "parallel spins", "energy_meV_per_magnetic_atom": 0}, {"order": "spins opposed in all of the Mo–Mo pairs at 7.48 Å", "energy_meV_per_magnetic_atom": 1.8}, {"order": "no moments", "energy_meV_per_magnetic_atom": 1339}]}, "ground_state": {"method": "r²SCAN+U+rVV10", "program": "dft", "energy_above_hull_meV_per_atom": 2}, "notes_on_the_results": {"notes": ["By their coarse meshes of k-points, the list's energies can be several meV off.", "The crystal's relaxation began in space group I4mm with 9 atoms in the primitive cell, and didn't keep that symmetry.", "Spins are parallel out to 7.39 Å, and opposed in all of the Mo–Mo pairs at 7.56 Å and in none at 10.44 Å. The spins form alternating (010) layers, 5.5 Å apart. In the usual tetragonal axes of the undistorted crystal, they are (110) layers. With its spins parallel, the net moment is 2.00 μB per formula unit, which counts the spin outside the spheres too.", "This is the lowest state found from four collinear starts. The list's distances and energies, per Mo, are from rougher runs with fewer k-points, on the structure to which parallel spins first relaxed. With the two compared states relaxed and with the full k-points, this state lies 3.1 meV per Mo below parallel spins.", "Parallel spins gain 9.7 meV per Mo by a distortion that changes the crystal's symmetry, to which an opposed order led, and the comparison allows for that.", "The electrons with a U may settle in several states, and this is the lowest that a search found in this cell. The orbitals with a U have less symmetry than the starting structure, and the atoms were free to follow. A run that starts from free atoms' orbitals, with high parallel spins, ends instead in a metal. That lies 25 meV per atom above the lowest state that a search of the orbitals finds, with both on a starting guess that a learned potential had relaxed and DFT hadn't.", "The gap in r²SCAN+U+rVV10 may be too narrow, but a U on Mo or W can also open a gap in a crystal that is really a metal."]}}